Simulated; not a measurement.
{"formula": "Ga2S3", "space_group": "Cmc2_1", "property": "relaxed structure and formation energy", "method": {"name": "r²SCAN+rVV10", "program": "dft", "known_error": "On layered crystals in our tests, it missed measured formation enthalpies by 0.08 eV per atom and volumes by 1.9% on average. Its competing phases and elements may have used any of our builds. Put on one zero, their energies agreed within 0.13 meV per atom in nine of ten, but about one magnetic run in fifty ended in another state."}, "notes": ["The hull is built from a list of measured and predicted phases of these elements, in the same method. Most of those were relaxed by a learned potential and then loosely by DFT, which in a few left the potential's cell as it was.", "A label such as Ga1 counts that element's sites, in the structure's order.", "The formation energy is relative to α-Ga and orthorhombic S₈.", "The gap in r²SCAN+rVV10 is typically 20 to 30% too narrow, by our tests."], "values": {"formation_energy_eV_per_atom": -0.751, "energy_above_hull_meV_per_atom": 65, "cohesive_energy_eV_per_atom": 3.81, "band_gap_eV": 2.07, "gap_is_direct": false, "least_direct_gap_eV": 2.13, "density_g_per_cm3": 3.91, "volume_Å3_per_atom": 20.01, "magnetic_order": "none", "dimensions_of_bonding": 2, "is_polar": true, "nearest_neighbours_Å": {"Ga–S": 2.23}, "neighbours": {"Ga1": "4 S (1 at 2.23, 2 at 2.28 and 1 at 2.31 Å) [GaS₄ tetrahedron, angles 98 to 126°]", "Ga2": "6 S at 2.39 to 2.56 Å [GaS₆ octahedron, angles 85 to 99°]", "S1": "3 Ga (1 at 2.23 and 2 at 2.39 Å)", "S2": "4 Ga (1 at 2.31, 1 at 2.48 and 2 at 2.56 Å)", "S3": "3 Ga (2 at 2.28 and 1 at 2.51 Å)"}, "shortest_distances_of_other_pairs_Å": {"Ga–Ga": 3.33}, "lowest_mixture_of_other_formulas": [{"formula": "Ga7S10", "space_group": "R32", "share_of_atoms": 0.971, "formation_energy_eV_per_atom": -0.803, "structure_is_by_analogy": true}, {"formula": "S", "share_of_atoms": 0.029}], "energy_above_that_mixture_meV_per_atom": 29}, "measured": ["Measured on Ga2S3 (Cc): band gap 3.2 eV.", "Measured on Ga2S3 (Cc): band gap 3.4 eV.", "Measured on Ga2S3 (Cc): band gap 2.8 eV.", "Measured on Ga2S3 (Cc): cohesive energy 3.92 eV per atom (heats of formation).", "Measured on Ga2S3 (hexagonal): density 3.7 g/cm³.", "Measured on Ga2S3 (Cc): density 3.65 g/cm³ (298 K).", "Measured on Ga2S3 (monoclinic, wurtzite superstructure, Cc): density 3.77 g/cm³.", "Measured on Ga2S3 (Cc): formation enthalpy -122.8 kcal/mol (298 K).", "Measured on Ga2S3 (Cc): formation enthalpy -1.07 eV/atom (298 K).", "Measured on Ga2S3 (Cc): formation enthalpy -516 kJ/mol (298 K, thermochemical tables).", "Measured on Ga2S3 (Cc): volume 21.34 Å³/atom (294 K, diffraction)."], "structure": {"cell": {"a": 3.632, "b": 18.583, "c": 5.93}, "sites": [["Ga", "4a", 0, 0.1191, 0], ["Ga", "4a", 0, 0.3314, 0.0551], ["S", "4a", 0, 0.1081, 0.3742], ["S", "4a", 0, 0.2259, 0.8], ["S", "4a", 0, 0.4327, 0.3348]], "relaxed_in": "r²SCAN+rVV10", "before_relaxation": {"source": "a calculated one from the Alexandria database", "space_group": "Cmc2_1", "cell": {"a": 3.664, "b": 20.247, "c": 6.004}, "sites": [["Ga", "4a", 0, 0.129, 0], ["Ga", "4a", 0, 0.3267, 0.0544], ["S", "4a", 0, 0.1171, 0.3736], ["S", "4a", 0, 0.2276, 0.7999], ["S", "4a", 0, 0.4198, 0.3356]]}}, "notes_on_the_results": {"notes": ["DFT reaches this structure both by itself and after a learned potential has taken the relaxation's first steps. No distortion of lower symmetry was looked for, except any that an order of spins or orbitals brings, so the crystal may be unstable against one.", "Through its 4 S, Ga1 shares edges with 2 Ga, and corners with 5 Ga (Ga–S–Ga 106 to 114°). Through its 6 S, Ga2 shares edges with 4 Ga, and corners with 7 Ga (Ga–S–Ga 111 to 133°).", "The strongest bonds, judged by their lengths, form layers, and the shortest contact between those is S–S at 3.74 Å.", "The crystal lies 65 meV per atom above another structure of this formula, a measured one (COD 8101056) in space group Cc. That structure has a formation energy of −0.816 eV per atom and 21.5 Å³ per atom, and is listed with 10 atoms in its primitive cell. On its own mesh of k-points, that structure's gap is 2.3 eV in r²SCAN+rVV10.", "No moments survive from a start with parallel spins.", "The band gap is indirect, from a point near k = (0.14, 0.42, 0.03) to a point near k = (0.31, 1, 0). The least direct gap lies at Γ. Here k is in the reciprocal axes of the conventional cell."]}, "run_times": {"relaxation_and_ground_state": ["The learned potential PET-MAD, first guess at the structure, which DFT may not use (10 atoms): 11 s on 4 vCPUs (AMD EPYC).", "r²SCAN+rVV10 single point, 2 runs (10 atoms, 60 k-points, spin-polarised): 16 to 18 s each on 4 vCPUs (AMD EPYC).", "r²SCAN+rVV10 relaxation, 3 runs (10 atoms): from 10 s (36 k-points, 4 steps) to 19 s (60 k-points, 8 steps) on 4 vCPUs (AMD EPYC), summing to 42 s.", "r²SCAN+rVV10 relaxation (10 atoms, 240 k-points, 2 steps): 8 s on 16 vCPUs (AMD EPYC).", "r²SCAN+rVV10 single point with band energies, 2 runs (10 atoms, 60 k-points): 10 s (bands at 21 k-points) and 17 s (bands at 63 k-points) on 4 vCPUs (AMD EPYC).", "Together these used 9.7 vCPU-minutes."]}}